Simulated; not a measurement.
{"formula": "HfTaVO6", "space_group": "P4_2nm", "property": "electronic permittivity and Born charges", "method": {"name": "HSE06 perturbation theory, with the ions held, on the structure from r²SCAN+U (U = 1 eV on V), in its magnetic order and averaged over that order's domains", "program": "dft", "known_error": "In our tests of HSE06 on 15 magnetic insulators, beside four in which it gave no value or didn't finish, the electronic permittivity was typically 6% from the measured one, and no crystal's mean error was much over 10%, except in two compounds of Eu, whose values were 20 and 51% too high."}, "notes": ["The indices and the reflectance, at normal incidence, hold well below the gap and above the vibrations, and the polarisability is by Clausius and Mossotti's relation. A single permittivity is a mean over directions, and the single index and the reflectance follow from the mean electronic permittivity. The principal indices are listed lowest first, and the birefringence is their spread.", "Tensors have x along a and y in the plane of a and b, and a Born tensor is that of the atom at its site's listed position, with a row for each direction of the field. An element's sites are numbered in the structure's order.", "The structure's stability wasn't tested in HSE06.", "The values leave out spin–orbit coupling.", "The remaining notes are on the crystal's structure and ground state.", "In our tests on oxides, the gap in r²SCAN with a U missed measured ones by 0.5 eV on average, and was about as often too wide as too narrow.", "r²SCAN+U can choose the wrong magnetic order, or give one to a crystal that really has none."], "values": {"electronic_permittivity": 4.67, "refractive_index": 2.16, "principal_refractive_indices": [2.13, 2.13, 2.223], "birefringence": 0.093, "reflectance_below_the_gap": 0.135, "electronic_polarisability_Å3_per_formula_unit": 13.7, "electronic_permittivity_tensor": [[4.54, 0, 0], [0, 4.54, 0], [0, 0, 4.94]], "born_charges_e": [{"site": "Hf", "mean": 5.65, "tensor": [[5.39, -0.6, 0], [-0.6, 5.39, 0], [0, 0, 6.16]]}, {"site": "Ta", "mean": 7.13, "tensor": [[6.85, -0.75, 0], [-0.75, 6.85, 0], [0, 0, 7.68]]}, {"site": "V", "mean": 3.88, "tensor": [[3.83, -0.82, 0], [-0.82, 3.83, 0], [0, 0, 3.98]]}, {"site": "O1", "mean": -2.75, "tensor": [[-2.57, -1.26, -0.49], [-1.26, -2.57, -0.49], [-0.28, -0.28, -3.12]]}, {"site": "O2", "mean": -2.79, "tensor": [[-2.55, -1.27, 0.35], [-1.27, -2.55, 0.35], [0.26, 0.26, -3.26]]}, {"site": "O3", "mean": -2.79, "tensor": [[-2.92, -1.64, 0.12], [-1.64, -2.92, 0.12], [0.09, 0.09, -2.54]]}]}, "structure": {"cell": {"a": 4.733, "c": 9.319}, "sites": [["Hf", "2a", 0, 0, 0], ["Ta", "2a", 0, 0, 0.3367], ["V", "2a", 0, 0, 0.6696], ["O", "4c", 0.1913, 0.1913, 0.499], ["O", "4c", 0.1979, 0.1979, 0.1763], ["O", "4c", 0.2028, 0.2028, 0.8332]], "relaxed_in": "r²SCAN+U (U = 1 eV on V)", "starting_structure": "a calculated one from the Alexandria database"}, "ground_state": {"method": "r²SCAN+U", "program": "dft", "energy_above_hull_meV_per_atom": 25, "magnetic_order": "antiferromagnetic"}, "run_times": {"this_property": ["HSE06 single point (36 atoms, 12 k-points, spin-polarised): 7.3 min on 16 vCPUs (AMD EPYC).", "HSE06 DFPT permittivity and Born charges with their ground state (36 atoms, 12 k-points, further k-points of its own for the field's response, spin-polarised): 18 min on 32 vCPUs (Intel Xeon).", "Together these used 11 vCPU-hours."]}}